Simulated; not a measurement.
{"formula": "Mg2SnO4", "space_group": "Pbam", "property": "refractive index and optical absorption", "method": {"name": "r²SCAN by independent particles, moved to HSE06's gap, without excitons, local fields, phonons or spin–orbit coupling", "program": "dft", "known_error": "In our tests on 54 crystals with direct gaps over 1.2 eV, it missed the refractive index measured below the gap by 3% on average, while Abbe numbers were about a quarter too high, and absorption near the edge was often only half the measured."}, "notes": ["The remaining notes are on the crystal's structure and ground state.", "The gap in r²SCAN is typically 20 to 30% too narrow, by our tests."], "caution": "The crystal's structure or ground state is in some doubt; see the notes after the results.", "values": {"refractive_index_at_long_wavelengths": 1.78, "electronic_permittivity": 3.17, "refractive_index_at_589_nm": 1.8, "refractive_index_at_589_nm_by_polarisation": {"along a": 1.77, "along b": 1.82, "along c": 1.82}, "birefringence_at_long_wavelengths": 0.042, "birefringence_at_589_nm": 0.047, "abbe_number": 47, "onset_of_direct_absorption_at_1_per_μm_eV": 5.05, "onset_above_band_gap_eV": 0.36, "onset_of_direct_absorption_at_10_per_μm_eV": 5.68, "direct_absorption_at_589_nm_per_μm": 0, "efficiency_of_an_ideal_solar_cell_0.5_μm_thick_by_direct_absorption_percent": 0.0}, "structure": {"cell": {"a": 5.149, "b": 9.828, "c": 3.069}, "sites": [["Mg", "4g", 0.0191, 0.288, 0], ["Sn", "2b", 0, 0, 0.5], ["O", "4g", 0.2903, 0.5886, 0], ["O", "4h", 0.2196, 0.8243, 0.5]], "relaxed_in": "r²SCAN", "starting_structure": "a calculated one from the Materials Project"}, "ground_state": {"method": "r²SCAN", "program": "dft", "energy_above_hull_meV_per_atom": 43, "magnetic_order": "none"}, "notes_on_the_results": {"notes": ["Every transition is moved up by 1.01 eV, which makes the least direct gap 4.75 eV, as in HSE06. The band gap in HSE06 is 4.70 eV, and without phonons nothing is absorbed between the two.", "The transition across r²SCAN's least direct gap, at Γ, is forbidden or nearly so: its Kane energy 2|p|²/m is under 0.01 eV. The first transition at that point whose mean Kane energy is 1 eV or more lies 0.28 eV higher.", "Direct absorption that is under 1 per μm, but can still matter in a thick piece, begins at the least direct gap of 4.75 eV.", "Some polarisation reaches 1 per μm at 5.02 eV, and at 5.30 eV all of them do, a spread of 0.28 eV. By axis, it is first reached at 5.30 eV along a, 5.02 eV along b and 5.22 eV along c.", "Up to 12 eV, the mean ε₂, smoothed, has peaks of 2.7 at 9.0 eV and 3.7 at 10.7 eV.", "The onsets share the error of HSE06's gap. In our tests on crystals other than halides to which it gave 4 to 6 eV, HSE06 missed 14 measured band gaps by 0.4 eV on average, nearly always too narrow, and 28 edges of absorption by as much, either way.", "The remaining notes are on the crystal's structure and ground state.", "The crystal's relaxation moved far from the starting structure.", "The crystal lies 43 meV per atom above another structure of this formula, one from Alexandria in space group P4_122."]}, "run_times": {"this_property": ["HSE06 single point with band energies (14 atoms, 30 k-points, bands at 5 k-points): 13 s on 16 vCPUs (AMD EPYC).", "r²SCAN single point with independent-particle optics, 2 runs (14 atoms, 112 k-points): 13 s (1 k-point for the optics, 23 empty bands) and 3.4 min (37 empty bands) on 4 vCPUs (AMD EPYC).", "Together these used 18 vCPU-minutes."]}}